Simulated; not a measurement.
{"formula": "CuInGa4Se8", "space_group": "P-42m", "property": "electronic permittivity and Born charges", "method": {"name": "HSE06 perturbation theory, with the ions held, on the structure from r²SCAN+rVV10", "program": "dft", "known_error": "In our tests of HSE06 on 19 crystals without moments, the electronic permittivity was typically 2% from the measured one, and at worst 35% too low."}, "notes": ["The structure's stability wasn't tested in HSE06.", "The remaining notes are on the crystal's structure and ground state.", "r²SCAN+rVV10 puts Cu's and Ag's filled d levels too high, so such a compound's gap is typically 0.6 to 1.1 eV too narrow, and can close."], "caution": "Some of these results are doubtful; see the notes after them.", "structure": {"cell": {"a": 5.459, "c": 11.344}, "sites": [["Cu", "1a", 0, 0, 0], ["In", "1b", 0.5, 0.5, 0.5], ["Ga", "4m", 0, 0.5, 0.2376], ["Se", "4n", 0.2212, 0.2212, 0.3729], ["Se", "4n", 0.2634, 0.2634, 0.8862]], "relaxed_in": "r²SCAN+rVV10", "starting_structure": "a calculated one, made by putting other elements into a structure from the Materials Project or the Crystallography Open Database and relaxing it with the learned potential PET-OMat"}, "values": {"electronic_permittivity": null, "refractive_index": null, "principal_refractive_indices": null, "birefringence": null, "reflectance_below_the_gap": null, "electronic_polarisability_Å3_per_formula_unit": null, "electronic_permittivity_tensor": null, "born_charges_e": null}, "ground_state": {"method": "r²SCAN+rVV10", "program": "dft", "energy_above_hull_meV_per_atom": 8, "magnetic_order": "none"}, "notes_on_the_results": {"notes": ["Those differ slightly, which adds to the error of any difference between the runs, and can by itself fail a check.", "The numbers that follow are only as calculated, and are too unsure to count as results. The response to a field didn't converge with the k-points of our usual mesh, and no finer one was run.", "Electronic permittivity ε∞, with the ions held: 7.02 in the plane of a and b and 6.96 along c, with a mean of 7.00. Well below the gap and above the vibrations, the mean gives a refractive index of 2.646, and the birefringence is 0.011, with the lower index for a field along c.", "Born charges in e, as means over directions: Cu +0.81, In +2.88 (principal values +2.58, +2.58 and +3.48), Ga +2.66 (principal values +2.24, +2.86 and +2.89), Se1 −2.03 (principal values −2.63, −2.31 and −1.14), Se2 −1.56 (principal values −2.50, −1.30 and −0.87).", "Where the gap without exact exchange is narrow or closed, as it is here, HSE06's electronic permittivity can be far off."]}, "run_times": {"this_property": ["HSE06 single point (14 atoms, 32 k-points): 47 s on 16 vCPUs (Intel Xeon).", "HSE06 DFPT permittivity and Born charges with their ground state (14 atoms, 32 k-points): 11 min on 32 vCPUs (Intel Xeon).", "r²SCAN DFPT permittivity and Born charges with their ground state (14 atoms, 32 k-points): 2.0 min on 16 vCPUs (Intel Xeon).", "r²SCAN DFPT permittivity and Born charges with their ground state (14 atoms, 64 k-points, 216-point k-mesh for the density and further k-points of its own for the field's response): 2.4 min on 16 vCPUs (AMD EPYC).", "Together these used 7.3 vCPU-hours."]}}